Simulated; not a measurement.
{"material": "amorphous SiO₂/largely crystalline HfO₂ with an oxide layer of 75% Ga and 25% Tl", "family": "dipole layers between amorphous silica and largely crystalline hafnia", "design": {"dopant": "Tl", "codopant": "Ga", "share": 75}, "added_cations_1e14_per_cm2": {"Ga": 5.44, "Tl": 1.81}, "method": "Learned potentials made this structure. NEP89 quenched the two films, and PET-MAD relaxed them, and then, with every mass set to 25 u, melted the middle of the stack at 5000 K, held it at 3200 K for 4.5 ps, cooled it to 1400 K in 9 ps and then to 100 K, and relaxed it. r²SCAN at 500 eV (PAW, Γ point, dipole correction) then relaxed it for up to 12 steps, towards 0.12 eV/Å. Atoms tagged 0 stayed where the potentials put them, and those tagged 2 moved as one body. The undoped stacks' and crystalline oxides' values were calculated beforehand in the DFT code, with the same PAW files. A threshold shift is the vacuum step of a blank, which is the same stack with a layer of HfO₂, less this stack's.", "check_against_measurements": "This method missed its check: for six elements, differences between mean shifts were 0.32 V off, where 0.25 was allowed and predicting no change gives 0.44. That supports a large change's direction, and not its size. The other quantities are unchecked. No measured shift was compared for Ga. No measured shift was compared for Tl.", "limits": "There is no silicon channel, gate metal or fixed charge, and the layer was put at the interface by hand. The potentials have no explicit long-range electrostatics. PET-MAD's energies favour large dipoles more than r²SCAN's do, so it probably exaggerates differences between layers. The slab's free faces can set its gap. The melt's height is fixed by an assumed volume for each oxide, which the added thickness mostly repeats.", "note": "This is one small glass. Its step scatters from glass to glass by 0.6 to 1.2 V, depending on the layer, so only the mean of many is a prediction. A state's shares are as the DFT code divides it among the atoms, and another division would give other shares.", "zero_of_the_shifts": "The blank only adds HfO₂ to HfO₂, which should shift nothing, yet its vacuum step lies 0.26 ± 0.05 V from that of the stack with no layer, for an unknown cause. So the zero of these shifts is unsure by about that much, and those from the blank were mostly more negative than the measured ones.", "threshold_shift_of_all_cells_V": {"mean": -0.435, "standard_error": 0.077, "cells": 125, "mean_from_the_stack_with_no_layer": -0.174}, "r2SCAN": {"vacuum_step_hafnia_less_silica_eV": -2.022, "slab_gap_eV": 4.118, "highest_filled_state_shares": {"O": 0.94, "Si": 0.0, "Hf": 0.05, "Ga": 0.02, "Tl": 0.0}, "lowest_empty_state_shares": {"O": 0.39, "Si": 0.0, "Hf": 0.61, "Ga": 0.0, "Tl": 0.0}, "threshold_shift_V": 0.382, "largest_force_left_eV_per_angstrom": 0.097, "dopants": {"Ga": {"effective_coordination_number": 3.78, "oxygen_bond_angstrom": 1.852, "share_of_its_oxygens_on_Si": 0.35, "share_of_its_oxygens_on_Hf": 0.53}, "Tl": {"effective_coordination_number": 5.13, "oxygen_bond_angstrom": 2.897, "share_of_its_oxygens_on_Si": 0.43, "share_of_its_oxygens_on_Hf": 0.71}}, "Si_O_Si_bridges": 44, "oxygens_on_one_Si": 8, "O_O_bonds": 0}, "HSE06_on_that_structure": {"vacuum_step_hafnia_less_silica_eV": -2.146, "slab_gap_eV": 5.127}, "structure_from_the_learned_potentials": {"cell_angstrom": [10.5, 10.5, 29.0], "elements": "O O Si O Si O Si O O O O Si O Si O O Si O O O O O O Si O O O O Si O O O Si Si Si O O Si O O Si O Si O O Si Si O O Si O Si Si O Si Si O O O O O O O O O O O Si O O Si Si O O Hf Hf O O O Hf Hf O O O O Hf Hf O Hf O Hf Hf O O O O O O O Hf Hf O O O O O O O O O Hf Hf O O O Hf Hf O O Hf O Hf O O O O Hf O Hf Hf O Hf Hf O O O O O Hf O Hf O O O Ga Ga O Tl O O O Ga O Tl O O O Ga Ga Ga O O", "tags": "000011001110110101010000001100001000010110110011101011110100011001001010111221221112122122212111212211112111122112121222212221112221122212121221111111111111111111", "positions_angstrom": [[2.664, 7.051, 7.559], [5.564, 3.476, 8.031], [6.219, 0.589, 7.06], [2.446, 10.055, 8.971], [5.108, 4.428, 11.83], [5.802, 0.62, 10.491], [6.163, 3.412, 6.53], [1.375, 8.033, 5.526], [7.938, 2.339, 13.169], [6.683, 6.958, 10.178], [8.35, 0.113, 10.227], [8.824, 4.387, 7.348], [4.888, 6.076, 11.874], [7.889, 3.282, 11.85], [7.292, 1.156, 8.173], [0.141, 7.329, 12.25], [5.41, 6.345, 6.037], [4.028, 7.266, 9.791], [6.736, 7.254, 5.727], [0.259, 9.823, 10.287], [0.376, 8.959, 7.778], [8.032, 5.595, 8.028], [9.531, 3.603, 8.588], [0.558, 3.048, 8.61], [3.46, 4.846, 8.609], [6.916, 9.828, 6.326], [1.466, 10.483, 16.498], [7.555, 2.572, 10.437], [0.179, 8.973, 6.179], [4.008, 6.889, 5.342], [3.392, 2.081, 8.631], [5.607, 4.732, 5.713], [9.951, 8.42, 13.227], [7.649, 8.38, 6.518], [3.836, 6.4, 8.486], [9.908, 4.815, 6.208], [5.872, 1.86, 6.064], [9.591, 10.387, 11.199], [5.21, 6.528, 7.635], [1.319, 7.626, 9.84], [0.557, 3.815, 11.406], [7.77, 8.082, 8.128], [5.231, 7.318, 10.856], [9.303, 6.789, 9.998], [9.162, 8.438, 5.88], [3.307, 0.58, 8.008], [7.936, 6.825, 9.12], [9.005, 9.352, 12.304], [1.348, 3.186, 12.681], [0.934, 4.253, 6.102], [0.907, 5.314, 10.916], [4.21, 3.451, 8.894], [7.198, 1.129, 9.812], [3.487, 0.801, 11.767], [1.149, 9.106, 9.181], [4.899, 10.48, 11.698], [0.987, 2.714, 5.48], [4.68, 3.662, 10.446], [1.383, 4.032, 7.631], [1.86, 5.415, 5.469], [4.829, 0.07, 7.756], [1.012, 2.91, 10.129], [9.454, 3.837, 11.785], [2.594, 0.757, 6.553], [7.766, 3.491, 6.549], [10.219, 1.96, 15.097], [0.278, 0.039, 5.673], [2.464, 6.873, 5.939], [5.062, 8.814, 11.495], [0.528, 1.597, 7.862], [0.264, 6.786, 10.739], [1.073, 1.298, 6.332], [9.256, 4.764, 15.094], [2.164, 5.492, 18.641], [8.883, 4.967, 19.469], [2.588, 8.66, 23.237], [1.118, 8.663, 21.843], [10.085, 8.676, 17.998], [9.089, 8.671, 21.636], [2.59, 1.658, 23.236], [6.209, 7.032, 18.139], [8.957, 7.688, 14.268], [7.668, 6.598, 19.497], [1.443, 10.411, 23.657], [7.572, 1.036, 18.363], [2.589, 5.156, 23.234], [0.006, 3.409, 22.121], [8.889, 3.388, 17.768], [7.843, 5.161, 23.221], [3.887, 6.908, 23.607], [5.252, 6.91, 22.131], [4.021, 1.653, 19.494], [3.886, 10.409, 23.612], [4.578, 1.228, 17.617], [6.098, 10.222, 15.875], [1.211, 3.36, 16.633], [9.089, 1.66, 21.639], [2.572, 0.155, 19.566], [1.121, 5.158, 21.838], [5.25, 10.41, 22.133], [3.938, 4.966, 19.454], [5.184, 5.296, 17.946], [5.152, 10.377, 19.937], [4.852, 8.584, 17.867], [3.835, 8.664, 21.651], [0.277, 1.616, 18.37], [10.287, 6.887, 19.976], [5.061, 3.348, 20.036], [9.79, 5.75, 17.691], [6.364, 8.661, 21.837], [5.253, 3.409, 22.13], [0.908, 10.228, 18.479], [10.468, 3.639, 19.94], [6.367, 1.658, 21.844], [0.817, 7.315, 16.095], [0.008, 6.91, 22.119], [3.792, 8.824, 19.551], [9.14, 6.913, 23.589], [6.696, 10.408, 23.655], [7.842, 8.661, 23.222], [9.092, 5.162, 21.636], [0.901, 6.891, 18.127], [1.442, 3.41, 23.657], [9.138, 10.413, 23.599], [3.839, 1.657, 21.65], [9.93, 10.314, 19.978], [4.432, 0.134, 14.918], [2.776, 3.151, 19.167], [7.844, 1.659, 23.227], [0.004, 10.413, 22.124], [3.887, 3.406, 23.606], [9.211, 6.531, 15.859], [6.113, 10.365, 17.821], [6.367, 5.161, 21.836], [6.697, 3.414, 23.652], [1.445, 6.907, 23.652], [4.74, 6.951, 19.95], [9.137, 3.412, 23.592], [8.896, 8.444, 19.575], [3.838, 5.156, 21.65], [8.931, 1.928, 19.397], [1.12, 1.661, 21.842], [6.698, 6.912, 23.65], [7.267, 8.856, 18.57], [1.589, 8.88, 15.379], [1.479, 1.689, 15.724], [10.254, 1.123, 11.965], [6.319, 7.873, 14.153], [4.277, 3.64, 12.958], [7.802, 3.452, 20.0], [2.95, 1.613, 14.598], [3.017, 2.313, 12.768], [5.428, 0.128, 13.238], [6.388, 3.413, 16.602], [7.334, 6.763, 16.509], [2.106, 8.42, 18.605], [6.733, 4.385, 12.053], [1.133, 3.327, 18.509], [9.694, 1.987, 13.392], [9.844, 3.489, 16.216], [3.369, 9.048, 14.985], [0.549, 9.319, 13.974]]}, "structure_after_r2SCAN": {"cell_angstrom": [10.5, 10.5, 29.0], "elements": "O O Si O Si O Si O O O O Si O Si O O Si O O O O O O Si O O O O Si O O O Si Si Si O O Si O O Si O Si O O Si Si O O Si O Si Si O Si Si O O O O O O O O O O O Si O O Si Si O O Hf Hf O O O Hf Hf O O O O Hf Hf O Hf O Hf Hf O O O O O O O Hf Hf O O O O O O O O O Hf Hf O O O Hf Hf O O Hf O Hf O O O O Hf O Hf Hf O Hf Hf O O O O O Hf O Hf O O O Ga Ga O Tl O O O Ga O Tl O O O Ga Ga Ga O O", "tags": "000011001110110101010000001100001000010110110011101011110100011001001010111221221112122122212111212211112111122112121222212221112221122212121221111111111111111111", "positions_angstrom": [[2.664, 7.051, 7.559], [5.564, 3.476, 8.031], [6.219, 0.589, 7.06], [2.446, 10.055, 8.971], [5.209, 4.372, 11.812], [5.878, 0.553, 10.486], [6.163, 3.412, 6.53], [1.375, 8.033, 5.526], [8.107, 2.378, 13.268], [6.743, 6.934, 10.193], [8.377, -0.049, 10.263], [8.824, 4.387, 7.348], [4.969, 6.007, 11.86], [8.02, 3.221, 11.875], [7.292, 1.156, 8.173], [0.263, 7.244, 12.178], [5.41, 6.345, 6.037], [4.079, 7.242, 9.805], [6.736, 7.254, 5.727], [0.31, 9.739, 10.326], [0.376, 8.959, 7.778], [8.032, 5.595, 8.028], [9.531, 3.603, 8.588], [0.558, 3.048, 8.61], [3.46, 4.846, 8.609], [6.916, 9.828, 6.326], [1.925, 10.163, 16.353], [7.709, 2.433, 10.5], [0.179, 8.973, 6.179], [4.008, 6.889, 5.342], [3.392, 2.081, 8.631], [5.607, 4.732, 5.713], [10.306, 8.381, 13.219], [7.649, 8.38, 6.518], [3.836, 6.4, 8.486], [9.908, 4.815, 6.208], [5.872, 1.86, 6.064], [9.654, 10.338, 11.224], [5.21, 6.528, 7.635], [1.374, 7.575, 9.769], [0.677, 3.754, 11.397], [7.77, 8.082, 8.128], [5.286, 7.276, 10.869], [9.361, 6.755, 9.964], [9.162, 8.438, 5.88], [3.307, 0.58, 8.008], [7.972, 6.822, 9.113], [9.245, 9.343, 12.454], [1.503, 3.097, 12.646], [0.934, 4.253, 6.102], [0.991, 5.246, 10.855], [4.21, 3.451, 8.894], [7.277, 1.034, 9.818], [3.596, 0.728, 11.739], [1.175, 9.077, 9.167], [5.011, 10.426, 11.726], [0.987, 2.714, 5.48], [4.71, 3.631, 10.44], [1.383, 4.032, 7.631], [1.86, 5.415, 5.469], [4.829, 0.07, 7.756], [1.059, 2.854, 10.104], [9.578, 3.804, 11.8], [2.594, 0.757, 6.553], [7.766, 3.491, 6.549], [10.542, 1.715, 15.044], [0.278, 0.039, 5.673], [2.464, 6.873, 5.939], [5.149, 8.759, 11.541], [0.528, 1.597, 7.862], [0.34, 6.714, 10.665], [1.073, 1.298, 6.332], [9.826, 4.487, 14.887], [2.791, 5.107, 18.513], [9.519, 4.589, 19.313], [3.271, 8.268, 23.054], [1.8, 8.271, 21.66], [10.736, 8.284, 17.839], [9.771, 8.279, 21.453], [3.273, 1.266, 23.053], [6.836, 6.63, 17.99], [9.451, 7.658, 14.382], [8.305, 6.224, 19.348], [2.125, 10.02, 23.474], [8.152, 0.679, 18.229], [3.272, 4.764, 23.051], [0.688, 3.018, 21.938], [9.41, 3.089, 17.669], [8.525, 4.77, 23.038], [4.57, 6.517, 23.423], [5.935, 6.519, 21.948], [4.692, 1.251, 19.268], [4.568, 10.018, 23.429], [5.126, 0.739, 17.309], [6.702, 9.891, 15.646], [1.712, 3.071, 16.496], [9.772, 1.269, 21.456], [3.233, -0.212, 19.387], [1.803, 4.767, 21.655], [5.932, 10.018, 21.95], [4.578, 4.562, 19.276], [5.792, 4.906, 17.768], [5.818, 9.994, 19.728], [5.505, 8.193, 17.7], [4.517, 8.272, 21.468], [0.887, 1.263, 18.221], [10.946, 6.501, 19.783], [5.706, 2.94, 19.845], [10.434, 5.38, 17.488], [7.047, 8.27, 21.654], [5.936, 3.018, 21.947], [1.537, 9.861, 18.337], [11.129, 3.284, 19.769], [7.049, 1.267, 21.661], [1.43, 6.997, 15.901], [0.69, 6.519, 21.936], [4.444, 8.443, 19.371], [9.822, 6.522, 23.406], [7.379, 10.017, 23.472], [8.524, 8.27, 23.039], [9.775, 4.771, 21.453], [1.56, 6.519, 17.92], [2.125, 3.019, 23.474], [9.82, 10.022, 23.416], [4.521, 1.266, 21.467], [10.572, 9.923, 19.809], [4.859, 0.024, 15.062], [3.45, 2.738, 18.904], [8.526, 1.268, 23.044], [0.687, 10.022, 21.941], [4.569, 3.014, 23.423], [9.787, 6.237, 15.705], [6.791, 9.947, 17.584], [7.049, 4.77, 21.653], [7.38, 3.022, 23.469], [2.127, 6.516, 23.469], [5.396, 6.561, 19.777], [9.82, 3.02, 23.409], [9.543, 8.044, 19.394], [4.521, 4.765, 21.467], [9.532, 1.563, 19.237], [1.803, 1.27, 21.658], [7.381, 6.521, 23.467], [7.963, 8.454, 18.291], [2.114, 8.602, 15.189], [1.8, 1.367, 15.603], [10.256, 1.151, 11.894], [6.838, 7.894, 13.938], [4.434, 3.567, 12.968], [8.467, 3.074, 19.934], [3.286, 1.407, 14.538], [3.208, 2.211, 12.775], [5.599, 0.146, 13.238], [6.992, 3.242, 16.196], [7.918, 6.277, 16.375], [2.742, 8.048, 18.459], [6.842, 4.317, 11.995], [1.775, 2.968, 18.348], [9.888, 2.014, 13.394], [10.376, 3.301, 16.14], [3.905, 8.874, 14.983], [1.071, 9.16, 13.825]]}, "run_times": ["melt and quench of 2 cells with the learned potential PET-MAD, 64 runs (162 atoms): 3,101 to 7,456 s each on 4 vCPUs (AMD EPYC, Intel Xeon).", "r²SCAN relaxation, 126 runs (162 atoms): 112 to 1,014 s each on 16 vCPUs (AMD EPYC, Intel Xeon).", "HSE06 single point, 4 runs (162 atoms): 435 to 557 s each on 16 vCPUs (AMD EPYC)."]}